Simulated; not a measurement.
{"formula": "Tl3Ce3US8", "space_group": "R-3m", "property": "orbital make-up of the electronic states", "method": {"name": "r²SCAN+rVV10, with Löwdin's projections of the states", "program": "our DFT code", "known_error": "In our tests on 61 crystals, our DFT code and VASP agreed within 0.05 eV on a centre and 1 point on a share nine times in ten, but another choice of orbitals often changes a share by 10 to 60% of itself, and typically moves a centre by 0.1 eV, or by 0.3 for an early metal's d and 0.7 for a metal's p."}, "notes": ["Our DFT code projects the states on free atoms' orbitals, made orthogonal by Löwdin's method, and our own script averages over energy, so counts and shares are approximate.", "A shell's centre is the mean energy of the middle 80% of its filled states, over all its element's atoms, and its marks are the means around their 10% and 90% points. Its count includes its share of the bonds, so a formally empty shell has one too.", "Energies are from the valence-band top, and states are counted down to −12 eV, or −17 for Tl 6s, Tl 6p, Ce 5d, U 6d and S 3p. A shell may have gaps between its marks, so its centre is a mean and needn't be a level. Weight in a distant band can pull a mark far out, and the centre too.", "In reality the 5f states of U are much changed by spin–orbit coupling and by correlation, which are left out, so their figures are only a rough guide.", "The shares of the highest filled and the lowest empty state are means over any states that are degenerate with them. Those within 0.3 eV can differ, since a flatter band nearby can outweigh that state.", "The rest of the states lies in shells that aren't named, such as most elements' outer s, or in no orbital, as between the atoms. Most metals' empty p shells aren't projected on, so their neighbours' counts and shares take in part of that weight.", "The d shells of Ce and U are wide enough to take in part of the neighbours' states, so their weight in the filled states can be too high.", "These states are calculated without spin–orbit coupling, which would split Ce 4f and Tl 6p.", "The remaining notes are on the crystal's structure and ground state.", "r²SCAN leaves the 4f electron of trivalent Ce at the Fermi level, which can make an insulator a metal. A partly filled 4f shell has several states in r²SCAN, and a calculation can end in one that is up to 0.1 eV per atom above the lowest.", "A partly filled 5f shell has several states in r²SCAN, and a calculation can end in one that is up to 0.1 eV per atom above the lowest, with another gap and another ranking of the magnetic orders.", "The ground state's moments on uranium are the spins alone, without the orbital moments that spin–orbit coupling brings. The real moments on uranium, and their order, may be quite different, or they may vanish.", "r²SCAN puts the filled 5f levels of uranium too high and the empty ones too low, so the real gap may be much wider than r²SCAN's.", "r²SCAN+rVV10 can choose the wrong magnetic order, or give one to a crystal that really has none."], "caution": "The crystal's structure or ground state is in some doubt; see the notes after the results.", "structure": {"cell": {"a": 8.332, "c": 22.142}, "sites": [["Tl", "9d", 0.5, 0, 0.5], ["Ce", "9e", 0.5, 0, 0], ["U", "3a", 0, 0, 0], ["S", "6c", 0, 0, 0.2648], ["S", "18h", 0.1595, 0.8405, 0.0661]], "relaxed_in": "r²SCAN+rVV10", "starting_structure": "a calculated one from the Alexandria database"}, "values": {"filled_shells": {"Tl 6s": {"electrons_per_atom": 1.9, "centre_eV": -5.17, "lower_mark_eV": -6.5, "upper_mark_eV": -2.0}, "Tl 6p": {"electrons_per_atom": 0.9, "centre_eV": null, "lower_mark_eV": null, "upper_mark_eV": -2.7}, "Ce 5d": {"electrons_per_atom": 1.7, "centre_eV": null, "lower_mark_eV": null, "upper_mark_eV": -2.4}, "Ce 4f": {"electrons_per_atom": 1.2, "centre_eV": -0.31, "lower_mark_eV": -2.5, "upper_mark_eV": 0.0}, "U 6d": {"electrons_per_atom": 2.3, "centre_eV": null, "lower_mark_eV": null, "upper_mark_eV": -2.7}, "U 5f": {"electrons_per_atom": 2.8, "centre_eV": -1.26, "lower_mark_eV": -2.9, "upper_mark_eV": -0.5}, "S 3p": {"electrons_per_atom": 4.6, "centre_eV": -3.16, "lower_mark_eV": -4.4, "upper_mark_eV": -2.2}}, "shares_within_0.3_eV_of_the_valence_band_top_percent": {"Ce 4f": 97, "U 5f": 2, "Ce 5d": 1}, "shares_within_0.3_eV_of_the_conduction_band_bottom_percent": {"U 5f": 76, "Ce 4f": 10, "Ce 5d": 6, "S 3p": 5, "Tl 6p": 2, "the rest": 2}, "shares_of_the_highest_filled_state_percent": {"Ce 4f": 100}, "shares_of_the_lowest_empty_state_percent": {"U 5f": 69, "Ce 4f": 10, "Ce 5d": 10, "S 3p": 7, "Tl 6p": 3, "the rest": 2}, "other_spins_edge_below_the_valence_band_top_eV": 1.21, "other_spins_edge_above_the_conduction_band_bottom_eV": 0.76, "top_and_bottom_have_opposite_spins": false}, "ground_state": {"method": "r²SCAN+rVV10", "program": "our DFT code", "energy_above_hull_meV_per_atom": 52, "magnetic_order": "ferromagnetic", "kind_of_order_is_decided_in_this_method": false}, "notes_on_the_results": {"notes": ["Part of Tl 6p lies far down, among the s bands, which pull its lower mark down to −12.8 eV, and can pull its centre too, which comes out at −4.94 eV, so neither is given as a value.", "Part of Ce 5d lies far down, among the s bands, which pull its lower mark down to −12.5 eV, and can pull its centre too, which comes out at −4.42 eV, so neither is given as a value.", "Part of U 6d lies far down, among the s bands, which pull its lower mark down to −13.0 eV, and can pull its centre too, which comes out at −5.20 eV, so neither is given as a value.", "The remaining notes are on the crystal's structure and ground state.", "The magnetic order is undecided, since no other order was obtained on this structure.", "A distortion to a lower symmetry strains the crystal by up to 0.3% and shifts atoms by up to 0.01 Å, which is averaged out in the structure that is given."]}, "run_times": {"this_property": ["Our DFT code, r²SCAN+rVV10 single point with density of states (15 atoms, 100 k-points, 8×8×8 k-mesh for the density of states, spin-polarised): 4.7 min on 16 vCPUs (Intel Xeon)."]}}